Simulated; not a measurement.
{"formula": "Ni4Zn3Si", "space_group": "P4/mmm", "property": "electric field gradients and quadrupole couplings", "method": {"name": "r²SCAN", "program": "our DFT code", "known_error": "In our tests on 74 crystals, 83 quadrupole couplings of various elements lay typically 10% from the measured ones, and within 25% four times in five, though small ones can be far off."}, "notes": ["The gradients are for atoms at rest. Vzz is the tensor's principal value of largest size. A coupling is the size of eQVzz/h, for the isotope's tabulated quadrupole moment Q (Stone, IAEA, INDC(NDS)-0833, 2021). A site's number counts its element's sites in the structure's order."], "caution": "Some of these results are doubtful; see the notes after them.", "structure": {"cell": {"a": 2.692, "c": 12.607}, "sites": [["Ni", "2g", 0, 0, 0.1269], ["Ni", "2g", 0, 0, 0.3926], ["Zn", "1c", 0.5, 0.5, 0], ["Zn", "2h", 0.5, 0.5, 0.2541], ["Si", "1d", 0.5, 0.5, 0.5]], "relaxed_in": "r²SCAN", "starting_structure": "a calculated one from the Alexandria database"}, "values": {"sites": {"Ni1": {"Vzz_1e21_V_per_m2": 1.77, "asymmetry": 0.0, "isotope": "61Ni", "quadrupole_coupling_size_MHz": 6.95, "highest_NQR_line_MHz": 3.47}, "Ni2": {"Vzz_1e21_V_per_m2": 0.2, "asymmetry": 0.0, "isotope": "61Ni", "quadrupole_coupling_size_MHz": 0.802, "highest_NQR_line_MHz": 0.401}, "Zn1": {"Vzz_1e21_V_per_m2": -1.0, "asymmetry": 0.0, "Vzz_axis": "along c", "isotope": "67Zn", "quadrupole_coupling_size_MHz": 2.94, "highest_NQR_line_MHz": 0.883}, "Zn2": {"Vzz_1e21_V_per_m2": -0.88, "asymmetry": 0.0, "Vzz_axis": "along c", "isotope": "67Zn", "quadrupole_coupling_size_MHz": 2.59, "highest_NQR_line_MHz": 0.778}, "Si": {"Vzz_1e21_V_per_m2": -1.39, "asymmetry": 0.0}}}, "ground_state": {"method": "r²SCAN", "program": "our DFT code", "energy_above_hull_meV_per_atom": 24, "magnetic_order": "none"}, "notes_on_the_results": {"notes": ["The gradient at Ni1 and Ni2 is less sure than the known error says. In our repeats of gradients over 0.3 × 10²¹ V/m² that passed our other checks, our DFT code's and VASP's sizes differed by over a quarter at 17 of 48 sites of Ni and 12 of 44 of Ir, against 4% of all others.", "At Ni1, Ni2 and Si, a coarser mesh of k-points may change the gradient by up to a quarter, or by 0.04 × 10²¹ V/m² where it is small."]}, "run_times": {"this_property": ["Our DFT code, r²SCAN single point with electric field gradients (8 atoms, 4,500 k-points): 21 s on 16 vCPUs (AMD EPYC).", "Our DFT code, r²SCAN single point with electric field gradients (8 atoms, 2,028 k-points): 27 s on 4 vCPUs (AMD EPYC).", "Together these used 7.4 vCPU-minutes."]}}